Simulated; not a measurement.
{"formula": "LaNi5Ge3", "space_group": "Cmcm", "property": "Bader charges", "method": {"name": "r²SCAN, with Bader's analysis of the density", "program": "our DFT code", "known_error": "In our tests on over 100 crystals, our DFT code's and VASP's mean charges of an element differed by 0.01 e in the median, and by about 0.3 e at most, in perchlorates, where our DFT code's match a calculation with all the electrons."}, "notes": ["Sites are numbered by element in the order of the structure's list, and are given only where an element's atoms differ by 0.05 e or more.", "A Bader charge is not an oxidation state: in a salt it's usually smaller, and in an alloy it also counts how the atoms share the space.", "Our own script averages the atoms' charges, and gives any maximum of the density on a bond between two like atoms of a non-metal or metalloid to those atoms.", "Electrons between the atoms, as in an electride, count as an atom's unless the density has a maximum there."], "caution": "The crystal's structure or ground state is in some doubt; see the notes after the results.", "structure": {"cell": {"a": 3.768, "b": 12.02, "c": 11.806}, "sites": [["La", "4c", 0, 0.1645, 0.25], ["Ni", "4a", 0, 0, 0], ["Ni", "8f", 0, 0.193, 0.5662], ["Ni", "8f", 0, 0.4506, 0.1447], ["Ge", "4c", 0, 0.8902, 0.25], ["Ge", "8f", 0, 0.3803, 0.5397]], "relaxed_in": "r²SCAN", "starting_structure": "a calculated one from the Alexandria database"}, "values": {"mean_charges_e": {"La": 1.58, "Ni": -0.2, "Ge": -0.19}, "charges_of_unlike_sites_e": {"Ni1": -0.12, "Ni2": -0.21, "Ni3": -0.24}, "mean_basin_volumes_Å3": {"La": 21.5, "Ni": 12.9, "Ge": 15.9}}, "ground_state": {"method": "r²SCAN", "program": "our DFT code", "energy_above_hull_meV_per_atom": 0, "magnetic_order": "none"}, "notes_on_the_results": {"notes": ["The remaining notes are on the crystal's structure and ground state.", "Learned potentials relaxed some other structures of this formula and put them higher, and DFT didn't calculate them, so one may still be lower."]}, "run_times": {"this_property": ["Our DFT code, r²SCAN single point with Bader charges (18 atoms, 324 k-points): 53 s on 16 vCPUs (Intel Xeon)."]}}